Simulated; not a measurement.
{"formula": "ZnInAlSe4", "space_group": "I-4", "property": "Seebeck coefficient against doping and temperature", "of": {"carriers": "holes"}, "method": {"name": "Boltzmann equation at a constant relaxation time, on HSE06's bands with spin–orbit coupling, as our own script fitted them to its levels and r²SCAN's", "program": "The DFT code and BoltzTraP2 26.3.1", "known_error": "In our only tests with gaps over 1 eV in r²SCAN, on three oxides and TiCoSb, whose gaps reach 2.2 eV, it fell short of all 14 measured coefficients, typically by a third."}, "notes": ["BoltzTraP2 interpolated the bands from 140 k-points that symmetry leaves distinct, and misses further points near the edges by about 1 meV.", "Each mass is that of one parabolic band with as many holes and the same conductivity or Seebeck coefficient.", "The values without an axis are for grains of all orientations side by side.", "While one sign of carrier conducts, the coefficient depends on how the relaxation time changes with energy, and not on its length. The second set of values has scattering in proportion to the density of states, which in doped crystals missed measurements by more, nearly always falling short, and sometimes had the wrong sign.", "Doping only moves the Fermi level in the static crystal's bands, which is crude at 10²¹ per cm³. Phonon drag and polarons are left out, and whether the crystal can be so doped or so heated isn't calculated.", "The remaining notes are on the crystal's structure and ground state.", "The gap in r²SCAN+rVV10 is typically 20 to 30% too narrow, by our tests."], "caution": "Some of these results are doubtful; see the notes after them.", "structure": {"cell": {"a": 5.711, "c": 10.931}, "sites": [["Zn", "2a", 0, 0, 0], ["In", "2b", 0, 0, 0.5], ["Al", "2c", 0, 0.5, 0.25], ["Se", "8g", 0.2337, 0.2449, 0.8614]], "relaxed_in": "r²SCAN+rVV10", "starting_structure": "a calculated one, made by putting other elements into a structure from the Materials Project or the Crystallography Open Database and relaxing it with the learned potential PET-OMat"}, "values": {"net_doping_per_cm3": [1e+18, 1e+19, 1e+20, 1e+21], "seebeck_coefficient_microvolt_per_K": {"300 K": [456, 275, 156, 76], "600 K": [648, 452, 274, 132], "900 K": [734, 536, 343, 171]}, "seebeck_coefficient_with_scattering_by_density_of_states_microvolt_per_K": {"300 K": [330, 146, 36, 24], "600 K": [483, 289, 122, 42], "900 K": [583, 386, 201, 74]}, "seebeck_coefficient_by_axis_microvolt_per_K": {"a": {"300 K": [446, 264, 150, 71], "600 K": [636, 441, 264, 122], "900 K": [721, 524, 331, 159]}, "c": {"300 K": [488, 304, 170, 84], "600 K": [674, 477, 295, 148], "900 K": [757, 559, 365, 188]}}, "conductivity_over_relaxation_time_1e18_per_ohm_m_s": {"300 K": [0.036, 0.33, 2.6, 22], "600 K": [0.024, 0.24, 2.3, 19], "900 K": [0.02, 0.19, 1.9, 16]}, "conductivity_over_relaxation_time_by_axis_1e18_per_ohm_m_s": {"a": {"300 K": [0.04, 0.37, 2.7, 21], "600 K": [0.025, 0.25, 2.3, 18], "900 K": [0.019, 0.19, 1.8, 15]}, "c": {"300 K": [0.027, 0.27, 2.4, 23], "600 K": [0.024, 0.23, 2.3, 22], "900 K": [0.021, 0.21, 2.1, 19]}}, "fermi_level_below_the_valence_band_top_eV": {"300 K": [-0.06, 0.0, 0.08, 0.22], "600 K": [-0.22, -0.1, 0.03, 0.2], "900 K": [-0.42, -0.24, -0.06, 0.15]}, "conductivity_mass_in_electron_masses": {"300 K": [0.79, 0.85, 1.1, 1.3], "600 K": [1.2, 1.2, 1.2, 1.5], "900 K": [1.4, 1.4, 1.5, 1.7]}, "seebeck_mass_in_electron_masses": {"300 K": [0.75, 0.83, 1.4, 2.6], "600 K": [1.7, 1.7, 1.9, 2.5], "900 K": [2.1, 2.2, 2.2, 2.5]}, "highest_power_factor_over_relaxation_time_1e10_W_per_m_K2_s": {"300 K": 13, "600 K": 33, "900 K": 48}, "doping_at_that_power_factor_per_cm3": {"300 K": 9e+20, "600 K": 1e+21, "900 K": 1e+21}, "seebeck_coefficient_at_that_power_factor_microvolt_per_K": {"300 K": 82, "600 K": 132, "900 K": 171}, "with_a_coefficient_of_at_least_100_microvolt_per_K": {"highest_power_factor_over_relaxation_time_1e10_W_per_m_K2_s": {"300 K": 12}, "doping_at_that_power_factor_per_cm3": {"300 K": 5e+20}, "seebeck_coefficient_at_that_power_factor_microvolt_per_K": {"300 K": 101}}, "gap_of_these_bands_eV": 2.33}, "ground_state": {"method": "r²SCAN+rVV10", "program": "dft", "energy_above_hull_meV_per_atom": 0, "magnetic_order": "none"}, "notes_on_the_results": {"notes": ["The bands are r²SCAN's, corrected by a fit to HSE06's own levels at 40 k-points. Near the edges the fit misses a point that is left out of it by about 1 meV, on average.", "The bands have a gap of 2.33 eV, against a gap of 1.89 eV in r²SCAN with spin–orbit coupling.", "Within 0.3 eV of their top, the valence bands have maxima at Γ (one valley) and at Γ (one valley, 0.12 eV lower).", "The highest power factor is sought among the dopings of 10¹⁷ to 10²¹ per cm³ that give the coefficient the carriers' own sign, and leave the Fermi level within 0.5 eV of the gap. At 600 and 900 K it is still rising at one of those limits. At 300 K its coefficient is under 100 μV/K in size, so the carriers' own conduction of heat would leave a poor thermoelectric."]}, "run_times": {"this_property": ["r²SCAN single point, 2 runs (7 atoms): 8 s (4×4×4 k-mesh) and 15 s (245 k-points) on 4 vCPUs (AMD EPYC).", "r²SCAN single point with band energies, 2 runs (7 atoms, 4×4×4 k-mesh): 8 s (bands at 9 k-points) and 16 s (bands at 62 k-points) on 4 vCPUs (AMD EPYC).", "r²SCAN+SOC single point with band energies, 3 runs (7 atoms, 4×4×4 k-mesh): from 12 s (bands at 32 k-points) to 31 s (bands at 124 k-points) on 16 vCPUs (AMD EPYC), summing to 58 s.", "r²SCAN+SOC single point with band energies, 2 runs (7 atoms, 4×4×4 k-mesh): 16 s (bands at 3 k-points) and 25 s (bands at 6 k-points) on 4 vCPUs (AMD EPYC).", "Gaussian-process model of a hybrid's correction to the bands, 3 runs: 1 s each on 4 vCPUs (Intel Xeon), summing to 3 s.", "HSE06+SOC single point with band energies, 2 runs (7 atoms, 3×3×3 k-mesh, light settings): 84 s (bands at 15 k-points) and 1.8 min (bands at 19 k-points) on 16 vCPUs (AMD EPYC).", "BoltzTraP2, band interpolation and Boltzmann transport (7 atoms, 10 bands, 140 irreducible k-points): 11 s on 4 vCPUs (Intel Xeon).", "BoltzTraP2, band interpolation and search for valleys (7 atoms, 10 bands, 140 irreducible k-points): 9 s on 4 vCPUs (Intel Xeon).", "Together these used 74 vCPU-minutes."]}}